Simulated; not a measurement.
{"formula": "V6CoAu", "space_group": "Pm-3", "property": "magnetic ordering temperature, exchange couplings and magnons", "method": {"name": "r²SCAN linear response, with a classical Monte Carlo", "program": "The DFT code and UppASD 6.0.2"}, "notes": ["The spins are turned slightly, with all the electrons free to relax, and the energy is mapped on E = −Σ J e·e over pairs of unit vectors, so a positive J favours parallel spins.", "The model leaves out anisotropy, which can hold a collinear order against a small gain.", "The Curie–Weiss temperature is much rougher than an ordering temperature, and can have the wrong sign where couplings compete.", "A coupling's neighbours are the number of such pairs that an atom of its first site has, on average.", "The values leave out spin–orbit coupling.", "The remaining notes are on the crystal's structure and ground state.", "r²SCAN puts the magnetic metals Cr, Fe and Co too low in energy beside many of their compounds, so one that has been made can seem unstable, most of all where that element is among its competing phases.", "r²SCAN can give a metal moments that are too large, or that the real one lacks, and can choose the wrong order."], "caution": "Some of these results are doubtful; see the notes after them.", "values": {"curie_temperature_K": null, "mean_field_temperature_K": null, "curie_weiss_temperature_K": -85, "model_keeps_the_order": false, "magnon_bandwidth_meV": null, "mean_spins_with_what_they_induce_μB": {"V": 0.67, "Co": 0.9}, "chief_couplings": [{"pair": "V–V", "distance_Å": 2.28, "neighbours": 1, "spins": "opposed", "J_meV": -18.9}, {"pair": "V–V", "distance_Å": 2.46, "neighbours": 1, "spins": "opposed", "J_meV": -19.9}, {"pair": "V–V", "distance_Å": 2.91, "neighbours": 2, "spins": "parallel", "J_meV": -2.1}, {"pair": "V–V", "distance_Å": 2.91, "neighbours": 4, "spins": "75% opposed", "J_meV": -1.2}, {"pair": "V–V", "distance_Å": 2.91, "neighbours": 2, "spins": "half opposed", "J_meV": -0.4}, {"pair": "V–V", "distance_Å": 4.49, "neighbours": 8, "spins": "half opposed", "J_meV": {"from": -1.3, "to": -0.6}}, {"pair": "V–V", "distance_Å": 4.75, "neighbours": 3, "spins": "parallel", "J_meV": 1.8}, {"pair": "V–V", "distance_Å": 4.75, "neighbours": 3, "spins": "parallel", "J_meV": 0.5}, {"pair": "V–V", "distance_Å": 7.03, "neighbours": 1, "spins": "opposed", "J_meV": 3.2}, {"pair": "V–Co", "distance_Å": 2.63, "neighbours": 2, "spins": "half opposed", "J_meV": {"from": -0.9, "to": 1.4}}, {"pair": "V–Co", "distance_Å": 4.32, "neighbours": 2, "spins": "half opposed", "J_meV": {"from": -4.2, "to": -3.0}}]}, "structure": {"cell": {"a": 4.749}, "sites": [["V", "6f", 0.2406, 0, 0.5], ["Co", "1a", 0, 0, 0], ["Au", "1b", 0.5, 0.5, 0.5]], "relaxed_in": "r²SCAN", "starting_structure": "a calculated one from the Open Quantum Materials Database"}, "ground_state": {"method": "r²SCAN", "program": "dft", "energy_above_hull_meV_per_atom": 50, "magnetic_order": "ferrimagnetic", "kind_of_order_is_decided_in_this_method": false}, "notes_on_the_results": {"notes": ["In this calculation it is a metal.", "All of one atom's couplings add up to: V +42.6, Co +5.78 meV. In such a sum each counts as positive where it favours this order. The model fades them out between 12 and 24 Å, and each sum is of the faded ones, though the chief couplings are given whole. Pairs that the crystal's symmetry relates have different couplings in this order, which no Heisenberg model on a rigid lattice would give. One cause may be that the order strains the cell, so that the pairs' lengths differ from those listed by up to 0.03 Å. The couplings are therefore averaged, and then add up to: V +43.0, Co −3.13 meV. In the model, parallel spins lie 30 meV per spin above this order, with the structure held.", "Cooled in UppASD, the model ends in a spiral or canted state, 4.9 meV per spin below this order. That gain is 21.3% of the cooled state's energy. In that state the V–V pairs at 2.91 Å that are opposed in this order have a mean cosine of +0.01, and the V–Co pairs at 4.32 Å that are parallel in this order have a mean cosine of −0.40. That is for the averaged couplings. With those that were calculated, a small turn lowers this order's energy markedly, so a canted state or another order may lie lower.", "In a classical Monte Carlo (UppASD) the cooled state orders at 90 K, against 188 K in mean field. Since that state isn't the collinear order that was calculated, neither of its temperatures is given as a value. Couplings from small turns may not hold so far from the calculated order, so they suggest only that turning some spins would lower it. Moments this small change their size as they turn, which the model leaves out, so the temperatures may be wrong by a factor of two or more. In a ferrimagnet the Curie–Weiss temperature describes only the susceptibility far above the transition, and says little about the transition itself.", "The response is on a k-mesh of 864 points, with a smearing of 0.1 eV.", "A metal's distant couplings converge slowly. In our test on 142 metals of up to 16 atoms, by the force theorem, a k-mesh 1.5 times as fine, with the couplings faded out by 36 Å, changed the mean-field temperature by a median 1%. It changed those stiffnesses and magnon speeds that we would give as values by a median 3%, and one in ten by over 14%, and it reversed the order's stability against small turns in 9 of the metals.", "The remaining notes are on the crystal's structure and ground state.", "The magnetic order is undecided, since the lowest states are too close to rank with confidence.", "In its magnetic order, a distortion shifts atoms by up to 0.02 Å, which is averaged out in the structure that is given."]}, "run_times": {"this_property": ["r²SCAN single point (8 atoms, 128 k-points, spin-polarised, light settings): 11 s on 4 vCPUs (AMD EPYC).", "r²SCAN single point with exchange couplings (8 atoms, 864 k-points, spin-polarised): 23 min on 16 vCPUs (Intel Xeon).", "UppASD, classical Heisenberg Monte Carlo temperature scan with the model's ground state (7 spins and 13,289 couplings per cell, supercells of some thousands of spins): 35 min on 4 vCPUs (AMD EPYC).", "Together these used 8.6 vCPU-hours."]}}